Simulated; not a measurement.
{"series": "Adatoms on one layer of pseudomorphic Al on Ru(0001)", "what_changes": "the adatom", "about": "These values are gathered from the members' own records, and the series may have further members that aren't given here. A pair of members is compared in the methods that have both. The methods disagree on it if two put it in opposite orders, each by more than any stated margin, and it's otherwise too close to tell if one is within that margin. Signs are counted likewise. A percentage is null where the mean size is within the margin. Agreement between methods doesn't show that they're right.", "quantities": [{"quantity": "barrier for hopping, in the easiest direction, in eV", "methods_and_checks": ["Plane-wave PAW in the DFT code. Sites and paths were searched on a learned potential that was corrected to each member's first method, and were converged in every semilocal one, while any hybrid's values are single points. A barrier for hopping is the highest saddle on the lowest route that was found from the adatom's lowest site to a copy of it, less that site's energy. On flat faces, mostly of metals, r²SCAN+rVV10's barriers have a median error of 26% against 87 measurements, which misses our mark of 20%. No strained, capped, alloyed or partly covered metal was among them."], "members": [{"member": "Al", "r²SCAN+rVV10": 0.23, "PBEsol": 0.211, "RPBE": 0.205}, {"member": "Co", "note": "Its own record lists a doubt.", "r²SCAN+rVV10": 0.254, "PBEsol": 0.209, "RPBE": 0.197}, {"member": "Cu", "r²SCAN+rVV10": 0.081, "PBEsol": 0.074, "RPBE": 0.086}, {"member": "Mo", "note": "Its own record lists a doubt.", "r²SCAN+rVV10": 0.214, "PBEsol": 0.197, "RPBE": 0.183}, {"member": "Ru", "r²SCAN+rVV10": 0.373, "PBEsol": 0.349, "RPBE": 0.332}, {"member": "W", "note": "Its own record lists a doubt.", "r²SCAN+rVV10": 0.271, "PBEsol": 0.286, "RPBE": 0.262}], "agreement": {"margin": 0.02, "all methods": {"on_each_member's_sign": {"agree": 6, "disagree": 0}, "on_each_pair's_order": {"agree": 11, "disagree": 0, "too_close_to_tell": 4}}, "PBEsol against r²SCAN+rVV10": {"on_each_member's_sign": {"agree": 6, "disagree": 0}, "on_each_pair's_order": {"agree": 11, "disagree": 0, "too_close_to_tell": 4}, "mean_difference": -0.0162, "mean_absolute_difference_as_percent_of_the_mean_size": 8.9, "mean_absolute_difference_in_changes_between_members_as_percent_of_their_mean_size": 21.3}, "RPBE against r²SCAN+rVV10": {"on_each_member's_sign": {"agree": 6, "disagree": 0}, "on_each_pair's_order": {"agree": 11, "disagree": 0, "too_close_to_tell": 4}, "mean_difference": -0.0263, "mean_absolute_difference_as_percent_of_the_mean_size": 11.8, "mean_absolute_difference_in_changes_between_members_as_percent_of_their_mean_size": 24.9}}}, {"quantity": "adsorption energy, in eV", "methods_and_checks": ["Plane-wave PAW in the DFT code. Sites and paths were searched on a learned potential that was corrected to each member's first method, and were converged in every semilocal one, while any hybrid's values are single points. An adsorption energy is from the clean slab and the free atom, and is negative where the atom binds. Against 26 measured adsorption energies of metal atoms, nearly all on metals, r²SCAN+rVV10's median error is 26% (0.53 eV; always guessing the measured median gives 15%), and it binds too strongly in 21. That misses our mark of 10%."], "members": [{"member": "Al", "r²SCAN+rVV10": -2.736, "PBEsol": -2.841, "RPBE": -2.374}, {"member": "Co", "note": "Its own record lists a doubt.", "r²SCAN+rVV10": -3.354, "PBEsol": -4.369, "RPBE": -3.254}, {"member": "Cu", "r²SCAN+rVV10": -3.092, "PBEsol": -3.107, "RPBE": -2.44}, {"member": "Mo", "note": "Its own record lists a doubt.", "r²SCAN+rVV10": -2.868, "PBEsol": -3.625, "RPBE": -2.795}, {"member": "Ru", "r²SCAN+rVV10": -5.194, "PBEsol": -6.194, "RPBE": -4.97}, {"member": "W", "note": "Its own record lists a doubt.", "r²SCAN+rVV10": -3.768, "PBEsol": -4.542, "RPBE": -3.616}], "agreement": {"margin": 0.02, "all methods": {"on_each_member's_sign": {"agree": 6, "disagree": 0}, "on_each_pair's_order": {"agree": 14, "disagree": 1}}, "PBEsol against r²SCAN+rVV10": {"on_each_member's_sign": {"agree": 6, "disagree": 0}, "on_each_pair's_order": {"agree": 14, "disagree": 1}, "mean_difference": -0.611, "mean_absolute_difference_as_percent_of_the_mean_size": 17.4, "mean_absolute_difference_in_changes_between_members_as_percent_of_their_mean_size": 50.5}, "RPBE against r²SCAN+rVV10": {"on_each_member's_sign": {"agree": 6, "disagree": 0}, "on_each_pair's_order": {"agree": 14, "disagree": 1}, "mean_difference": 0.261, "mean_absolute_difference_as_percent_of_the_mean_size": 7.4, "mean_absolute_difference_in_changes_between_members_as_percent_of_their_mean_size": 24.6}}}]}